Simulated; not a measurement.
{"formula": "Ti4Co3Rh", "space_group": "R-3m", "property": "magnetic ground state among collinear orders", "method": {"name": "r²SCAN", "program": "dft", "known_error": "On metals of V to Ni other than oxides and halides in our tests, it told rightly whether a magnet has a net moment or is an antiferromagnet in 82 of 96, made strong magnets' net moments 14% too large on average, and gave moments to 13 of 22 that have no magnetic order. Its competing phases and elements may have used any of our builds. Put on one zero, their energies agreed within 0.13 meV per atom in nine of ten, but about one magnetic run in fifty ended in another state."}, "notes": ["The moments are spins alone, and a site's is that within a sphere whose radius is about 0.4 of its atom's shortest bond.", "A label such as Ti1 counts that element's sites, in the structure's order.", "The polarisation is averaged over about 0.1 eV.", "Moments that are too large can reverse the polarisation's sign, as they do in iron.", "r²SCAN puts the magnetic metals Cr, Fe and Co too low in energy beside many of their compounds, so one that has been made can seem unstable, most of all where that element is among its competing phases.", "In our tests r²SCAN made most magnetic metals' net moments too large, a few by over half. A weak moment can be several times too large, and even a large one may not be real."], "caution": "Some of these results are doubtful; see the notes after them.", "values": {"magnetic_order": "ferromagnetic", "kind_of_order_is_decided_in_this_method": true, "net_moment_μB_per_formula_unit": 3.52, "magnetisation_T": 0.37, "site_moments_μB": {"Ti1": -0.09, "Ti2": -0.16, "Co1": 1.5, "Co2": 1.48, "Rh": 0.25}, "spin_polarisation_at_fermi_level_percent": 67, "list_of_orders": [{"order": "parallel spins", "energy_meV_per_magnetic_atom": 0}, {"order": "spins opposed in none of the Co1–Co2 pairs at 3.02 Å and 1/4 of the Co2–Co2 pairs at 4.27 Å", "energy_meV_per_magnetic_atom": 35}, {"order": "spins opposed in 1/6 of the Co1–Co2 pairs at 3.02 Å and 1/3 of the Co2–Co2 pairs at 4.27 Å", "energy_meV_per_magnetic_atom": 36}, {"order": "spins opposed in all of the Co1–Co2 pairs at 3.02 Å and none of the Co2–Co2 pairs at 4.27 Å", "energy_meV_per_magnetic_atom": 91}]}, "structure": {"cell": {"a": 4.266, "c": 20.938}, "sites": [["Ti", "6c", 0, 0, 0.1226], ["Ti", "6c", 0, 0, 0.3725], ["Co", "3a", 0, 0, 0], ["Co", "6c", 0, 0, 0.2502], ["Rh", "3b", 0, 0, 0.5]], "relaxed_in": "r²SCAN", "starting_structure": "a calculated one from the Alexandria database"}, "ground_state": {"method": "r²SCAN", "program": "dft", "energy_above_hull_meV_per_atom": 3}, "notes_on_the_results": {"notes": ["By their coarse meshes of k-points, the list's energies can be several meV off.", "This is the lowest state found from 12 collinear starts. The list's distances and energies, per Co, are from rougher runs with fewer k-points, on the structure relaxed from parallel spins. With the two compared states relaxed and with the full k-points, the best other state of short period lies 31 meV per Co higher. An order that turns over less often, as with two layers up and two down, or unevenly, as with one spin in four, lies closer to parallel spins, at +29 meV per Co with the full k-points, but isn't counted as the best other state. The list leaves out further states, from +55 up."]}}